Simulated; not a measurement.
{"formula": "La2Cu4AuSn3", "space_group": "P-4m2", "property": "electric field gradients and quadrupole couplings", "method": {"name": "r²SCAN", "program": "dft", "known_error": "These runs use's own PAW data, which differ from the ground state's."}, "notes": ["The gradients are for atoms at rest. Vzz is the tensor's principal value of largest size. A coupling is the size of eQVzz/h, for the isotope's tabulated quadrupole moment Q (Stone, IAEA, INDC(NDS)-0833, 2021). A site's number counts its element's sites in the structure's order.", "Spin–orbit coupling is left out, which can move the gradients at and beside Au and Sn. In our tests it moved some heavy elements' by next to nothing, and Bi's in Bi₂Se₃ by over half."], "caution": "Some of these results are doubtful; see the notes after them.", "values": {"sites": {"La": {"Vzz_1e21_V_per_m2": 2.84, "asymmetry": 0.62, "isotope": "139La", "quadrupole_coupling_size_MHz": 14.1, "highest_NQR_line_MHz": 2.91}, "Cu1": {"Vzz_1e21_V_per_m2": -1.7, "asymmetry": 0.0, "isotope": "63Cu", "quadrupole_coupling_size_MHz": 9.04, "highest_NQR_line_MHz": 4.52}, "Cu2": {"Vzz_1e21_V_per_m2": -1.19, "asymmetry": 0.0, "isotope": "63Cu", "quadrupole_coupling_size_MHz": 6.33, "highest_NQR_line_MHz": 3.16}, "Cu3": {"Vzz_1e21_V_per_m2": -0.9, "asymmetry": 0.93, "isotope": "63Cu", "quadrupole_coupling_size_MHz": 4.76, "highest_NQR_line_MHz": 2.7}, "Au": {"Vzz_1e21_V_per_m2": 19.8, "asymmetry": 0.0, "Vzz_axis": "along c", "isotope": "197Au", "quadrupole_coupling_size_MHz": 262, "highest_NQR_line_MHz": 131}, "Sn1": {"Vzz_1e21_V_per_m2": -14.2, "asymmetry": 0.0}, "Sn2": {"Vzz_1e21_V_per_m2": 3.34, "asymmetry": 0.17}}}, "structure": {"cell": {"a": 4.492, "c": 10.364}, "sites": [["La", "2g", 0, 0.5, 0.2442], ["Cu", "1a", 0, 0, 0], ["Cu", "1b", 0.5, 0.5, 0], ["Cu", "2g", 0, 0.5, 0.6261], ["Au", "1c", 0.5, 0.5, 0.5], ["Sn", "1d", 0, 0, 0.5], ["Sn", "2g", 0, 0.5, 0.8707]], "relaxed_in": "r²SCAN", "starting_structure": "a calculated one from the Alexandria database"}, "ground_state": {"method": "r²SCAN", "program": "dft", "energy_above_hull_meV_per_atom": 39, "magnetic_order": "none"}, "notes_on_the_results": {"notes": ["By Löwdin's projections in the DFT code, Au's d orbitals hold 9.70 electrons, and dxy + dx²−y² − (dxz + dyz)/2 − dz² is 0.00, with z along the axis of Vzz. These counts move charge from anions to cations, so they compare only between sites with like neighbours, and to about 0.03 electron. A positive imbalance makes Vzz more positive, but uneven p orbitals, which aren't counted, often outweigh it.", "The gradient at Au is less sure than the known error says. Those of linear gold(I) were 11 to 38% too small, and those of square-planar gold(III) up to 1.9 mm/s off, most of all where the measured one is near zero.", "At La, Cu1, Cu2, Cu3, Sn1 and Sn2, a coarser mesh of k-points may change the gradient by up to a quarter, or by 0.04 × 10²¹ V/m² where it is small.", "Where the asymmetry is near 1, Vzz's sign and axis say little."]}, "run_times": {"this_property": ["r²SCAN single point with electric field gradients (10 atoms, 1,960 k-points): 4.4 min on 4 vCPUs (Intel Xeon).", "r²SCAN single point with electric field gradients on a coarser k-mesh as a check (10 atoms, 864 k-points): 52 s on 4 vCPUs (Intel Xeon).", "r²SCAN single point (10 atoms, 432 k-points): 59 s on 4 vCPUs (AMD EPYC).", "Together these used 25 vCPU-minutes."]}}